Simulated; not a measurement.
{"property": "hyperfine couplings of a paramagnetic defect, as ESR and ENDOR would see them", "host": "zinc-blende GaAs", "formula": "GaAs", "defect": "As on a site of Ga next to Te on a site of As", "symbol": "As_Ga–Te_As", "charge": 0, "spin_S": "1/2", "method": "Every coupling is calculated by DFT, and not measured, in the plane-wave PAW program VASP 6.6.1 (a patched build), with the tensors as in Szász, Hornos, Marsman and Gali (Phys. Rev. B 88, 075202). Each is under its method's name: the screened hybrid HSE06; DD-PBE0, an unscreened hybrid with a share of 1/ε∞ = 0.086 of exact exchange (with ε∞ from r²SCAN in our DFT code); the meta-GGA r²SCAN; or the GGA PBEsol. With less exact exchange a trapped carrier tends to spread further. The cell has 216 sites, on r²SCAN's lattice from our DFT code, with one mean-value k-point, a cutoff of 280 eV and the PAW files As_GW, Ga_GW and Te_GW. The starting structure and the spin came from an earlier search over sites, shapes and spins, in r²SCAN and HSE06 in our DFT code. HSE06 relaxed it at that spin, aiming at forces under 0.05 eV/Å. Each method was then made self-consistent at that one structure and spin, from HSE06's orbitals. To show the one k-point's error, which is probably smaller in the hybrids, PBEsol was also run on a 2×2×2 Monkhorst–Pack mesh. It leaves out the frozen core's polarisation at As, Ga and Te. No quadrupole coupling is given for Ga, as the field gradient there depends too much on the PAW file or on spin–orbit coupling. The calculation is scalar-relativistic, with no spin–orbit coupling, and so has no g shift and no orbital term. It has no vibrations either. Nuclear spins, moments and abundances are from EasySpin's table, after Stone (IAEA INDC(NDS)-0658 and 0650).", "lab_check": "For nuclei other than transition-metal guests' own, the method passed its check against 73 measured couplings of 45 centres: HSE06's median error in a coupling's size was 7%, with 65 within 30%. DD-PBE0's was 7%, r²SCAN's 10% and PBEsol's 19%. HSE06's median error in 16 measured quadrupole couplings' sizes was 8%, and 58 of 71 centres had the point group of their source's model. Signs weren't checked, and many of the measured values were read from abstracts or from others' tables. Another 8 measured centres have no finished calculation.", "known_error": "In tests in HSE06 on a few centres, the largest coupling of the atom with the most spin changed by up to 7% in a cell twice as large (5 centres, in SiC, AlN, Si₃N₄ and HfO₂), by up to 3% with a higher cutoff and finer grids (9 centres), and by under 1% when relaxed further (10). In the first two of those tests, weaker couplings changed by up to 11% and 6%. All of those were at the Γ point. For five more centres in smaller cells of InGaZnO₄, In₂O₃ and ZnO, three of them at a mean-value point, the higher cutoff and finer grids changed none by over 4%. In narrower gaps the spin reaches further, and the errors are larger: for Se⁺ in Si, in PBEsol, 512 sites on a mesh changed the nearest Si's coupling by about 20%, and a weaker one by over a factor of two. Each PAW file was tested on a few small radicals or free ions, against all-electron X2C in PySCF in the same functional, with the coupling's operator by our own code. Each isotope below has VASP's error in a for the worst test with s-like spin, and for the worst with pure p or d spin, whose a comes from polarisation alone, where there was such a test. Those errors are percentages of the all-electron HSE06 value, and a positive one lies on the side away from zero. With p or d spin, much of r²SCAN's and PBEsol's difference from HSE06 in a is this error in the core's treatment, so b and the atoms' spins compare the functionals more fairly. The field gradients weren't tested in that way. Quadrupole couplings of B, Zn, Ga, Ge and In may be somewhat off. Searching 61 defects again, with three times the random moves, found a lower state at 7 of their 183 stable charges (4%).", "definitions": "Couplings are for H = S·A·I, with the state's whole spin S, and include the sign of the isotope's magnetic moment. The isotropic part a is the contact term. The axial part b is half of the dipolar principal value of largest size, so an axial tensor has a + 2b along its axis and a − b across it. At g = 2, 28.0 MHz splits a line by 1 mT. Vzz is the electric field gradient's principal value of largest size, and η is |Vxx − Vyy|/|Vzz|. In the methods other than HSE06, b and Vzz are from the principal values whose axes lie nearest to HSE06's. An atom's spin is the net spin, in electrons, of all the space that is nearer to it than to any other atom, so a vacancy's is shared among its neighbours. The parts by angular momentum are those within its PAW sphere, which misses much of a diffuse orbital and can take in some of a neighbour's. Places are in Å from the defect's middle. They and the axes are in the Cartesian frame of the primitive cell below. A small v is a vacancy.", "structure_in_HSE06": {"in_words": "One Te lies on a 4-fold site of As, with 3 Ga at 2.63 Å. One As lies between the sites, with 3 As at 2.51 Å and 3 Ga at 3.18 Å. A 4-fold site of Ga is empty, 2.26 Å from the Te and 1.17 Å from the As. Those two atoms are 3.43 Å apart. A host's atom between the sites, with an empty site beside it, has sometimes just swung aside, with its bonds whole.", "atoms_as_element_x_y_z_spin": ["Te -1.10 1.10 -1.10 0.02", "As 0.88 -0.88 0.89 0.33", "As -1.33 -1.72 1.72 0.11", "As 1.72 1.33 1.72 0.11", "As 1.72 -1.72 -1.33 0.11", "Ga -2.69 -0.25 -2.69 0.00", "Ga 0.25 2.69 -2.69 0.00", "Ga -2.69 2.69 0.25 0.00", "Ga 0.19 -3.08 3.08 0.01", "Ga 3.08 -0.19 3.08 0.01", "Ga 3.08 -3.08 0.19 0.01"]}, "spin_on_all_atoms_by_element": {"HSE06": {"As": 0.82, "Ga": 0.16, "Te": 0.02}, "DD-PBE0": {"As": 0.78, "Ga": 0.2, "Te": 0.02}, "r²SCAN": {"As": 0.81, "Ga": 0.17, "Te": 0.02}, "PBEsol": {"As": 0.72, "Ga": 0.26, "Te": 0.02}, "PBEsol on the mesh": {"As": 0.7, "Ga": 0.29, "Te": 0.01}}, "isotopes": {"⁷⁵As": {"I": "3/2", "γ/2π_MHz/T": 7.315, "Q_barn": 0.314, "natural_abundance_percent": 100.0, "tests_on_radicals": {"with s-like spin": {"all_electron_a_in_HSE06_MHz": 1127, "VASP's_error_percent": {"HSE06": 2, "r²SCAN": -3, "PBEsol": 3}}, "with pure p spin": {"all_electron_a_in_HSE06_MHz": -25.0, "VASP's_error_percent": {"HSE06": 43, "r²SCAN": 218, "PBEsol": -30}}, "VASP's_error_in_b_in_HSE06_percent": 1}}, "¹²⁵Te": {"I": "1/2", "γ/2π_MHz/T": -13.545, "natural_abundance_percent": 7.07, "tests_on_radicals": {"with s-like spin": {"all_electron_a_in_HSE06_MHz": -3150, "VASP's_error_percent": {"HSE06": -4, "r²SCAN": -17, "PBEsol": 0}}, "with pure p spin": {"all_electron_a_in_HSE06_MHz": 307, "VASP's_error_percent": {"HSE06": 92, "r²SCAN": 212, "PBEsol": 50}}, "VASP's_error_in_b_in_HSE06_percent": 3}}, "⁶⁹Ga": {"I": "3/2", "γ/2π_MHz/T": 10.248, "Q_barn": 0.171, "natural_abundance_percent": 60.108, "tests_on_radicals": {"with s-like spin": {"all_electron_a_in_HSE06_MHz": 1783, "VASP's_error_percent": {"HSE06": 1, "r²SCAN": -4, "PBEsol": 1}}, "with pure p spin": {"all_electron_a_in_HSE06_MHz": -310, "VASP's_error_percent": {"HSE06": 6, "r²SCAN": 39, "PBEsol": 2}}, "VASP's_error_in_b_in_HSE06_percent": 3}}}, "about_the_shells": "No symmetry was imposed on the runs. The approximate point group has those of the crystal's operations that keep the nearby atoms within 0.07 Å (0.2 Å in a flexible network, if its bonds match), and the main spins and their couplings within 15%, in HSE06 or on a mesh if one was run. Spins and tensors are averaged over it, since the supercell and its k-point often have less symmetry than the defect. Where they split like nuclei by more than that, the group found is too low. A shell is the nuclei of one element that lie about as far from the defect's middle and whose principal values match within about 5% of the largest, by symmetry or by chance. Its values are their mean, and its place, neighbours and axis are those of one of them. Only the defect's own atoms, those with the most spin and the most strongly coupled are given, and none that lies nearly as close to the defect's image in the next cell. The values are for one frozen structure, whose spin can be gathered on fewer atoms than ESR finds. A real centre that hops or tunnels between like distortions shows their average, and one on another of the host's sites may differ.", "approximate_point_group": "C3v", "shells": [{"nucleus": "⁷⁵As", "count": 1, "role": "the defect's own and the one with the most spin in HSE06", "place_Å": "0.88 -0.88 0.89", "neighbours": "3 As at 2.51 Å", "spin_on_each_atom": {"HSE06": 0.334, "DD-PBE0": 0.319, "r²SCAN": 0.338, "PBEsol": 0.284, "PBEsol on the mesh": 0.232}, "spin_in_its_sphere_in_HSE06": {"s": 0.05, "p": 0.156, "d": 0.002}, "isotropic_a_MHz": {"HSE06": 1145, "DD-PBE0": 908, "r²SCAN": 1014, "PBEsol": 702, "PBEsol on the mesh": 759}, "axial_b_MHz": {"HSE06": 125, "DD-PBE0": 115, "r²SCAN": 128, "PBEsol": 99.3, "PBEsol on the mesh": 78.3}, "principal_values_in_HSE06_MHz": [1396, 1020, 1020], "axis_of_b_in_HSE06": "0.58 -0.58 0.58", "quadrupole_coupling_eQVzz/h_MHz": {"HSE06": -225, "DD-PBE0": -199, "r²SCAN": -213, "PBEsol": -171, "PBEsol on the mesh": -170}, "η_in_HSE06": 0.0}, {"nucleus": "¹²⁵Te", "count": 1, "role": "the defect's own", "place_Å": "-1.10 1.10 -1.10", "from_the_nearest_atom_with_the_most_spin_Å": 3.43, "neighbours": "3 Ga at 2.63 Å", "spin_on_each_atom": {"HSE06": 0.021, "DD-PBE0": 0.022, "r²SCAN": 0.022, "PBEsol": 0.023, "PBEsol on the mesh": 0.014}, "spin_in_its_sphere_in_HSE06": {"s": 0.001, "p": 0.008, "d": 0.002}, "isotropic_a_MHz": {"PBEsol": -20.5, "PBEsol on the mesh": -49.1}, "axial_b_MHz": {"PBEsol": -16.7, "PBEsol on the mesh": -4.99}, "principal_values_in_HSE06_MHz": [-70.0, -31.6, -31.6], "axis_of_b_in_HSE06": "0.58 -0.58 0.58"}, {"nucleus": "⁷⁵As", "count": 3, "place_Å": "1.72 1.33 1.72", "from_the_nearest_atom_with_the_most_spin_Å": 2.51, "neighbours": "3 Ga at 2.44 to 2.45 Å and 1 As at 2.51 Å", "spin_on_each_atom": {"HSE06": 0.112, "DD-PBE0": 0.095, "r²SCAN": 0.105, "PBEsol": 0.077, "PBEsol on the mesh": 0.082}, "spin_in_its_sphere_in_HSE06": {"s": 0.006, "p": 0.05, "d": 0.001}, "isotropic_a_MHz": {"HSE06": 131, "DD-PBE0": 105, "r²SCAN": 126, "PBEsol": 87.9, "PBEsol on the mesh": 84.8}, "axial_b_MHz": {"HSE06": 34.3, "DD-PBE0": 29.0, "r²SCAN": 32.3, "PBEsol": 23.0, "PBEsol on the mesh": 25.0}, "principal_values_in_HSE06_MHz": [199, 96.3, 96.3], "axis_of_b_in_HSE06": "0.63 0.44 0.63", "quadrupole_coupling_eQVzz/h_MHz": {"HSE06": 53.9, "DD-PBE0": 55.3, "r²SCAN": 54.3, "PBEsol": 59.6, "PBEsol on the mesh": 60.3}, "η_in_HSE06": 0.1}, {"nucleus": "⁷⁵As", "count": 3, "place_Å": "4.50 1.21 4.50", "from_the_nearest_atom_with_the_most_spin_Å": 5.53, "neighbours": "4 Ga at 2.44 to 2.45 Å", "spin_on_each_atom": {"HSE06": 0.013, "DD-PBE0": 0.013, "r²SCAN": 0.013, "PBEsol": 0.013, "PBEsol on the mesh": 0.011}, "spin_in_its_sphere_in_HSE06": {"s": 0.002, "p": 0.005}, "isotropic_a_MHz": {"PBEsol": 42.0, "PBEsol on the mesh": 62.7}, "axial_b_MHz": {"HSE06": 3.81, "DD-PBE0": 3.78, "r²SCAN": 3.83, "PBEsol": 3.46, "PBEsol on the mesh": 2.55}, "principal_values_in_HSE06_MHz": [60.2, 49.4, 48.2], "axis_of_b_in_HSE06": "0.61 0.51 0.61", "quadrupole_coupling_eQVzz/h_MHz": {"HSE06": -13.3, "DD-PBE0": -12.1, "r²SCAN": -13.0, "PBEsol": -10.4, "PBEsol on the mesh": -7.79}, "η_in_HSE06": 0.26}, {"nucleus": "⁶⁹Ga", "count": 6, "place_Å": "-5.47 -5.89 0.22", "from_the_nearest_atom_with_the_most_spin_Å": 8.11, "neighbours": "4 As at 2.45 to 2.46 Å", "spin_on_each_atom": {"HSE06": 0.006, "DD-PBE0": 0.007, "r²SCAN": 0.006, "PBEsol": 0.007, "PBEsol on the mesh": 0.007}, "spin_in_its_sphere_in_HSE06": {"s": 0.003, "p": 0.002}, "isotropic_a_MHz": {"HSE06": 51.3, "DD-PBE0": 63.8, "r²SCAN": 57.4, "PBEsol": 75.6, "PBEsol on the mesh": 61.9}, "axial_b_MHz": {"HSE06": 1.03, "DD-PBE0": 1.02, "r²SCAN": 1.08, "PBEsol": 0.96, "PBEsol on the mesh": 0.73}, "principal_values_in_HSE06_MHz": [53.4, 50.4, 50.2], "axis_of_b_in_HSE06": "0.49 0.27 0.83"}, {"nucleus": "⁷⁵As", "count": 6, "caution": "Some of these results are doubtful; see the notes after them.", "place_Å": "4.48 4.05 1.63", "from_the_nearest_atom_with_the_most_spin_Å": 6.15, "neighbours": "4 Ga at 2.45 to 2.46 Å", "spin_on_each_atom": {"HSE06": 0.006, "DD-PBE0": 0.006, "r²SCAN": 0.006, "PBEsol": 0.006, "PBEsol on the mesh": 0.006}, "spin_in_its_sphere_in_HSE06": {"s": 0.002, "p": 0.001}, "isotropic_a_MHz": {"HSE06": 44.2, "DD-PBE0": 50.2, "r²SCAN": 45.9, "PBEsol": 55.5, "PBEsol on the mesh": 38.7}, "axial_b_MHz": {"HSE06": 1.18, "DD-PBE0": 0.99, "r²SCAN": 1.1, "PBEsol": 0.81, "PBEsol on the mesh": 0.92}, "principal_values_in_HSE06_MHz": [46.5, 43.8, 42.2], "axis_of_b_in_HSE06": "0.54 0.42 0.73", "quadrupole_coupling_eQVzz/h_MHz": {"HSE06": 5.45, "DD-PBE0": 6.18, "r²SCAN": 5.85, "PBEsol": 6.83, "PBEsol on the mesh": -1.6}, "η_in_HSE06": 0.42, "notes_on_the_results": {"caution": ["Between the one k-point and the mesh, PBEsol differs by over a third in this shell's quadrupole coupling, so every method is rough there."]}}, {"nucleus": "⁶⁹Ga", "count": 3, "caution": "Some of these results are doubtful; see the notes after them.", "place_Å": "5.90 -5.90 0.21", "from_the_nearest_atom_with_the_most_spin_Å": 7.13, "neighbours": "4 As at 2.44 to 2.45 Å", "spin_on_each_atom": {"HSE06": 0.006, "DD-PBE0": 0.006, "r²SCAN": 0.006, "PBEsol": 0.007, "PBEsol on the mesh": 0.008}, "spin_in_its_sphere_in_HSE06": {"s": 0.002, "p": 0.003}, "isotropic_a_MHz": {"HSE06": 28.8, "DD-PBE0": 34.3, "r²SCAN": 32.0, "PBEsol": 40.3, "PBEsol on the mesh": 62.3}, "axial_b_MHz": {"HSE06": 1.47, "DD-PBE0": 1.51, "r²SCAN": 1.57, "PBEsol": 1.41, "PBEsol on the mesh": 1.2}, "principal_values_in_HSE06_MHz": [31.7, 27.3, 27.2], "axis_of_b_in_HSE06": "0.52 -0.52 0.67", "notes_on_the_results": {"caution": ["Between the one k-point and the mesh, PBEsol differs by over a third in this shell's largest hyperfine coupling, so every method is rough there."]}}, {"nucleus": "⁶⁹Ga", "count": 3, "caution": "Some of these results are doubtful; see the notes after them.", "place_Å": "3.08 -0.19 3.08", "from_the_nearest_atom_with_the_most_spin_Å": 3.18, "neighbours": "4 As at 2.45 to 2.46 Å", "spin_on_each_atom": {"HSE06": 0.01, "DD-PBE0": 0.012, "r²SCAN": 0.009, "PBEsol": 0.012, "PBEsol on the mesh": 0.012}, "spin_in_its_sphere_in_HSE06": {"s": -0.001, "p": -0.004, "d": 0.007}, "isotropic_a_MHz": {"HSE06": -13.6, "DD-PBE0": -7.62, "r²SCAN": -10.6, "PBEsol": -5.79, "PBEsol on the mesh": 7.41}, "axial_b_MHz": {"HSE06": -1.48, "DD-PBE0": -1.09, "r²SCAN": -1.61, "PBEsol": -0.66, "PBEsol on the mesh": -0.71}, "principal_values_in_HSE06_MHz": [-16.6, -13.2, -11.0], "axis_of_b_in_HSE06": "0.66 -0.34 0.66", "notes_on_the_results": {"caution": ["Between the one k-point and the mesh, PBEsol differs by over a third in this shell's largest hyperfine coupling, so every method is rough there."]}}], "agreement_between_methods": {"about": "Each is against HSE06. The overlap is 1 − Σ|s − s′|/Σ(|s| + |s′|) over all atoms, and is 1 where their spins are the same. The counts and the mean are over the shells above that have a principal value of 5 MHz or more in HSE06, and the mean is of the changes' sizes, in the principal value whose axis lies nearest to that of HSE06's largest.", "DD-PBE0": {"overlap_of_the_atoms'_spins": 0.94, "shells_with_the_same_sign_of_a": "8 of 8", "same_strongest_shell": true, "mean_change_in_the_largest_principal_value_percent": 17}, "r²SCAN": {"overlap_of_the_atoms'_spins": 0.97, "shells_with_the_same_sign_of_a": "8 of 8", "same_strongest_shell": true, "mean_change_in_the_largest_principal_value_percent": 14}, "PBEsol": {"overlap_of_the_atoms'_spins": 0.84, "shells_with_the_same_sign_of_a": "8 of 8", "same_strongest_shell": true, "mean_change_in_the_largest_principal_value_percent": 34}}, "host_crystal": {"space_group": "F-43m", "primitive_cell_Å": ["2.8340 -2.8341 0.0000", "-2.8340 0.0000 -2.8340", "2.8340 2.8341 0.0000"], "supercell_matrix": [[3, 6, 3], [3, 0, 3], [3, 0, -3]], "nearest_image_Å": 17}, "run_times": ["a rough start in PBEsol or PBEsol+U, an HSE06 relaxation, and the couplings in HSE06 and then in the three other methods, and in PBEsol on a mesh, in VASP (216 atoms): 4,515 s on 32 vCPUs (Intel Xeon)."]}